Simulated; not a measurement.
{"formula": "Ba4ZnIr2O10", "space_group": "Cmc2_1", "property": "magnetic ground state among collinear orders", "method": {"name": "r²SCAN", "program": "dft", "known_error": "On insulators without a U in our tests, it told rightly whether a magnet has a net moment or is an antiferromagnet in 124 of 135, missed measured ordered moments by 0.4 μB on average, and gave an order to 9 of 22 that really have none. Its competing phases and elements may have used any of our builds. Put on one zero, their energies agreed within 0.13 meV per atom in nine of ten, but about one magnetic run in fifty ended in another state."}, "notes": ["The moments are spins alone, and a site's is that within a sphere whose radius is about 0.4 of its atom's shortest bond. That holds only a third to three quarters of a 4d or 5d ion's spin.", "A label such as Ir1 counts that element's sites, in the structure's order.", "The values with spin–orbit coupling rest on a further run, with no atom moved and the spins started along c. All the others leave it out.", "The magnetic orders were compared without spin–orbit coupling, which is strong on Ir, and can change which is lowest."], "caution": "Some of these results are doubtful; see the notes after them.", "values": {"magnetic_order": "antiferromagnetic", "kind_of_order_is_decided_in_this_method": true, "net_moment_μB_per_formula_unit": 0.0, "site_moments_μB": {"Ir1": [0.81, -0.81], "Ir2": [0.71, -0.71], "O1": [0.25, -0.25], "O2": [0.24, -0.24], "O3": [0.08, -0.08], "O4": [0.06, -0.06], "O5": [0.11, -0.11], "O6": [0.09, -0.09], "O7": [0.18, -0.18]}, "with_spin_orbit": {"sizes_of_spin_moments_μB": {"Ir": 0.7, "O": {"from": 0.05, "to": 0.23}}}, "without_it_on_the_same_k_points": {"sizes_of_spin_moments_μB": {"Ir": {"from": 0.71, "to": 0.81}, "O": {"from": 0.06, "to": 0.25}}}, "list_of_orders_from_another_structure_or_filling": [{"order": "spins opposed in all of the Ir1–Ir2 pairs at 2.66 Å, half at 5.58 Å and all at 6.76 Å (0.2 to 0.9 μB on Ir)", "energy_meV_per_magnetic_atom": -9.2}, {"order": "spins opposed in all of the Ir1–Ir2 pairs at 2.66 Å, half at 5.58 Å and none at 6.76 Å (0.2 to 0.9 μB on Ir)", "energy_meV_per_magnetic_atom": -8.7}, {"order": "spins opposed in all of the Ir1–Ir2 pairs at 2.66 Å, none at 5.58 Å and none at 6.76 Å (0.2 to 0.9 μB on Ir)", "energy_meV_per_magnetic_atom": -5.1}, {"order": "the ground state's order (spins opposed in none of the Ir1–Ir2 pairs at 2.66 Å, all at 5.58 Å and none at 6.76 Å)", "energy_meV_per_magnetic_atom": -3.5}, {"order": "parallel spins (0.9 μB on only half of the Ir)", "energy_meV_per_magnetic_atom": 0}]}, "structure": {"cell": {"a": 5.841, "b": 13.456, "c": 13.116}, "sites": [["Ba", "4a", 0, 0.0048, 0], ["Ba", "4a", 0, 0.2206, 0.2428], ["Ba", "4a", 0, 0.2802, 0.5271], ["Ba", "4a", 0, 0.4854, 0.7675], ["Zn", "4a", 0, 0.4029, 0.0381], ["Ir", "4a", 0, 0.1227, 0.7382], ["Ir", "4a", 0, 0.2484, 0.8954], ["O", "4a", 0, 0.0175, 0.2409], ["O", "4a", 0, 0.2048, 0.0339], ["O", "4a", 0, 0.2779, 0.7442], ["O", "4a", 0, 0.4595, 0.5664], ["O", "8b", 0.2245, 0.3544, 0.9193], ["O", "8b", 0.2281, 0.1384, 0.854], ["O", "8b", 0.2396, 0.1328, 0.6381]], "relaxed_in": "r²SCAN", "starting_structure": "a guess, made by putting other elements into another crystal's structure, and relaxing or resizing it with learned potentials"}, "ground_state": {"method": "r²SCAN", "program": "dft", "energy_above_hull_meV_per_atom": 20}, "notes_on_the_results": {"notes": ["By their coarse meshes of k-points, the list's energies can be several meV off.", "The runs in the list of orders had another structure, spin state or filling of the orbitals than the ground state, so their energies don't measure the coupling of its spins.", "Spins are parallel out to 2.67 Å, and opposed in all of the Ir1–Ir2 pairs at 5.63 Å and in none of the Ir1–Ir1 pairs at 5.84 Å. The spins form alternating (100) layers, 2.9 Å apart.", "This is the lowest state found from 17 collinear starts. The list's distances and energies, per Ir, are from rougher runs with fewer k-points, on the structure to which parallel spins first relaxed. With the two compared states relaxed and with the full k-points, this state lies 1.2 meV per Ir below parallel spins. The order that is lowest in the list has no final run to set against this one, so the pattern of the opposed spins is in doubt. The list leaves out further states, from −2.4 up.", "Parallel spins gain 30 meV per Ir when they are relaxed from the opposed order's symmetrised structure and larger moments. That shifts atoms by up to 0.06 Å, and the gain includes any tilts or other moves that come with it. The comparison of the orders is with that state.", "The ground state's band edges weren't searched for again with spin–orbit coupling, so its gap with that may be too wide.", "Without a U, the gap in r²SCAN of a compound with moments on an open d shell can be several times too narrow.", "By the formula's charges, its Ir has four 5d electrons, and in an octahedron spin–orbit coupling usually leaves such an ion with no moment (J = 0). So the real crystal may well have no moments on Ir, and no order of them. In our tests K₂OsBr₆ and Ba₂YIrO₆ kept their moments even with the coupling, though both are really non-magnetic (Warzanowski et al., doi:10.1103/PhysRevB.108.125120, 2023; and Hammerath et al., arXiv:1707.06027, 2017)."]}}